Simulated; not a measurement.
{"material": "amorphous B₀.₉Al₀.₁O₁.₅ on GaN", "family": "amorphous insulators on GaN and silicon carbide", "design": {"channel": "GaN", "host": "B", "guest": "Al", "share": 0.1, "nitrogen": 0}, "what": "one cell of amorphous B₀.₉Al₀.₁O₁.₅", "formula": "Al5B47O78", "method": "Quenched from the melt with the learned potential PET-MAD, which also gave the vibrations, and relaxed with its cell in r²SCAN (our DFT code). The gap with vibrations is from one snapshot, so its difference from the gap at rest is noisy. A gap is at Γ. It passes over one filled level for every 20 anions, and up to as many empty ones that are spread over fewer than ten atoms. The optical permittivity is from r²SCAN in VASP.", "check_against_measurements": {"summary": "Barriers for holes were compared with 18 photoemission values from three groups, mostly of simple oxides on GaN. A change of insulator within one group's values was 0.63 eV off, against 1.03 eV for predicting no change, but among the metal oxides alone it was hardly better than predicting no change. Barriers for electrons failed the same check (1.6 eV off, no better than no change), and oxynitrides, the interface's own dipole and the other properties are unchecked.", "properties": {"barrier for holes": {"bar": "missed, with an error in a change of 0.63 eV, where 0.5 was allowed and predicting no change gives 1.03", "least_change_taken_as_resolved": "0.65 eV"}}, "failed": {"barrier for electrons": "an error in a change of 1.63 eV, against a bar of 0.50 and 1.60 for predicting no change"}}, "known_limit": "Against 12 measured cases on GaN and SiC, ten of this method's conduction edges were within about 0.8 eV, as often high as low. MgO's was about 3 eV too low, and that of an oxide of Al and Ti 1.5 eV too high. So a change in the barrier for electrons between insulators was no better than predicting none.", "caveats": ["By our own rule, a cell is partly crystallised if its cations' strongest Bragg peak is over half a perfect crystal's. Glassy ones have 0.15 to 0.4 of it, and some lie between.", "The hybrid's gaps of these glasses can miss those of real films by about 2 eV either way. Silica's is 9.9 eV against a measured 8.9 (Afanas'ev and Stesmans, 2000), and MgO's barriers on GaN are 2.3 eV for holes and 0.1 for electrons, against a measured 1.2 and 2.8 (Supardan and colleagues, 2019)."], "quench_ps": 13.8, "partly_crystallised": false, "density_g_cm3": 1.678, "optical_permittivity_zz": 1.983, "gap_ev": {"r2scan": 5.966, "hse06": 7.068, "dielectric_dependent_pbe0": 10.371, "dielectric_dependent_pbe0_with_vibrations": 9.968}, "cations": {"Al": {"anions_around": 4.0, "median_bond_angstrom": 1.735}, "B": {"anions_around": 3.0, "median_bond_angstrom": 1.365}}, "largest_force_left_ev_angstrom": 0.031, "structure_from_learned_potential": {"lattice_angstrom": [[12.15, 0.0, 0.0], [0.0, 12.15, 0.0], [0.0, 0.0, 12.15]], "sites_fractional": [["O", 0.8717, 0.0495, 0.7136], ["O", 0.2266, 0.3971, 0.4941], ["O", 0.3693, 0.9748, 0.8875], ["O", 0.8869, 0.7563, 0.7193], ["B", 0.7123, 0.5035, 0.0612], ["O", 0.5301, 0.3896, 0.7252], ["O", 0.1722, 0.5215, 0.2434], ["O", 0.144, 0.0172, 0.9917], ["O", 0.6815, 0.7836, 0.0426], ["Al", 0.9495, 0.4038, 0.5644], ["B", 0.0753, 0.5228, 0.1854], ["B", 0.1423, 0.3431, 0.4372], ["B", 0.7372, 0.2134, 0.8292], ["B", 0.9683, 0.8101, 0.6698], ["B", 0.9542, 0.6405, 0.5518], ["B", 0.4775, 0.5803, 0.8966], ["O", 0.9649, 0.3393, 0.69], ["O", 0.8386, 0.2862, 0.2573], ["B", 0.3213, 0.4486, 0.4748], ["B", 0.9576, 0.9919, 0.7522], ["O", 0.0111, 0.8004, 0.0767], ["O", 0.7002, 0.9792, 0.6459], ["O", 0.705, 0.3348, 0.6528], ["O", 0.6357, 0.1885, 0.0759], ["B", 0.0653, 0.8005, 0.4879], ["B", 0.77, 0.7812, 0.107], ["O", 0.9648, 0.078, 0.4326], ["O", 0.7905, 0.1333, 0.37], ["O", 0.9858, 0.9936, 0.1059], ["O", 0.1755, 0.2735, 0.3528], ["O", 0.1404, 0.2811, 0.7602], ["Al", 0.4002, 0.3916, 0.6722], ["O", 0.8718, 0.6779, 0.4877], ["O", 0.2507, 0.6969, 0.2793], ["B", 0.2148, 0.2432, 0.6858], ["B", 0.2657, 0.2827, 0.2884], ["O", 0.3177, 0.0143, 0.2127], ["B", 0.8106, 0.5933, 0.2143], ["O", 0.5207, 0.5632, 0.4699], ["O", 0.6655, 0.3009, 0.8355], ["Al", 0.2662, 0.9138, 0.9574], ["B", 0.9013, 0.2863, 0.9306], ["O", 0.0058, 0.0134, 0.8513], ["O", 0.445, 0.3935, 0.1353], ["O", 0.4528, 0.5079, 0.9794], ["O", 0.7924, 0.1108, 0.1792], ["B", 0.9448, 0.8897, 0.0998], ["O", 0.7556, 0.6721, 0.8209], ["B", 0.3794, 0.4372, 0.2132], ["O", 0.5067, 0.0947, 0.9482], ["O", 0.6153, 0.4585, 0.0849], ["O", 0.3933, 0.6271, 0.8404], ["B", 0.0897, 0.0329, 0.0921], ["O", 0.6666, 0.8434, 0.5152], ["B", 0.4769, 0.9894, 0.9043], ["O", 0.0175, 0.8938, 0.4574], ["O", 0.2999, 0.8648, 0.0856], ["B", 0.0315, 0.3097, 0.7721], ["O", 0.6991, 0.1222, 0.7713], ["O", 0.843, 0.579, 0.3201], ["B", 0.4201, 0.6153, 0.4715], ["B", 0.2621, 0.59, 0.2468], ["O", 0.0488, 0.6158, 0.1223], ["O", 0.0218, 0.7455, 0.585], ["O", 0.3316, 0.069, 0.5212], ["O", 0.0105, 0.4361, 0.189], ["O", 0.7457, 0.5563, 0.971], ["B", 0.7201, 0.1145, 0.0999], ["B", 0.2222, 0.0909, 0.5382], ["O", 0.3266, 0.5572, 0.4462], ["O", 0.7103, 0.7029, 0.383], ["B", 0.6516, 0.7934, 0.4154], ["B", 0.1535, 0.7327, 0.3223], ["O", 0.6899, 0.0309, 0.0176], ["O", 0.0657, 0.7581, 0.2578], ["O", 0.1401, 0.0885, 0.1729], ["B", 0.7239, 0.9344, 0.5462], ["B", 0.8082, 0.7683, 0.8022], ["O", 0.8344, 0.2079, 0.8803], ["B", 0.5264, 0.4526, 0.4898], ["B", 0.5976, 0.1095, 0.0037], ["B", 0.8074, 0.6518, 0.4], ["O", 0.8149, 0.407, 0.512], ["O", 0.5821, 0.6101, 0.869], ["O", 0.5774, 0.8281, 0.3399], ["O", 0.362, 0.5495, 0.2157], ["B", 0.8094, 0.1829, 0.2701], ["O", 0.8057, 0.975, 0.4811], ["O", 0.0384, 0.352, 0.4655], ["O", 0.7916, 0.4976, 0.1506], ["B", 0.5051, 0.455, 0.0618], ["B", 0.3706, 0.9648, 0.5005], ["O", 0.9869, 0.5452, 0.585], ["B", 0.364, 0.6237, 0.7307], ["B", 0.0443, 0.723, 0.1509], ["O", 0.3188, 0.28, 0.6866], ["O", 0.9975, 0.3134, 0.8814], ["O", 0.1438, 0.7435, 0.4346], ["B", 0.6286, 0.3418, 0.7359], ["O", 0.3406, 0.8846, 0.5747], ["B", 0.3441, 0.91, 0.177], ["O", 0.4231, 0.3994, 0.5145], ["O", 0.7884, 0.8644, 0.8537], ["O", 0.157, 0.8782, 0.8674], ["O", 0.0057, 0.9119, 0.6854], ["O", 0.3425, 0.724, 0.681], ["O", 0.4235, 0.8571, 0.2363], ["O", 0.4153, 0.7236, 0.4966], ["O", 0.802, 0.6936, 0.1697], ["B", 0.0447, 0.0043, 0.4567], ["Al", 0.8882, 0.3745, 0.1591], ["Al", 0.6818, 0.893, 0.9481], ["O", 0.8712, 0.3244, 0.0297], ["B", 0.4767, 0.8778, 0.3332], ["O", 0.3334, 0.3743, 0.2952], ["O", 0.1794, 0.1622, 0.612], ["O", 0.6198, 0.3966, 0.4883], ["O", 0.1515, 0.0295, 0.4734], ["O", 0.2934, 0.202, 0.2168], ["O", 0.8346, 0.8759, 0.1111], ["O", 0.5549, 0.913, 0.8901], ["O", 0.438, 0.9465, 0.4133], ["B", 0.6908, 0.6136, 0.8898], ["B", 0.0956, 0.9643, 0.8957], ["O", 0.3539, 0.5273, 0.6777], ["B", 0.365, 0.7752, 0.5845], ["B", 0.2497, 0.1008, 0.1998], ["B", 0.8526, 0.0623, 0.429], ["B", 0.7161, 0.3809, 0.5501], ["B", 0.7588, 0.0497, 0.7114]]}, "structure_after_r2scan": {"lattice_angstrom": [[12.262, 0.253, 0.141], [0.253, 12.402, -0.415], [0.141, -0.415, 12.325]], "sites_fractional": [["O", 0.9025, 0.031, 0.7861], ["O", 0.2232, 0.4086, 0.476], ["O", 0.374, 0.981, 0.9144], ["O", 0.8585, 0.7314, 0.7187], ["B", 0.7101, 0.5275, 0.0445], ["O", 0.5165, 0.3643, 0.7096], ["O", 0.1694, 0.5129, 0.2148], ["O", 0.1652, 0.9669, 0.0266], ["O", 0.6906, 0.8252, 0.067], ["Al", 0.9421, 0.4, 0.5352], ["B", 0.0728, 0.5241, 0.162], ["B", 0.1505, 0.3413, 0.4216], ["B", 0.7528, 0.2217, 0.7951], ["B", 0.9419, 0.7841, 0.6786], ["B", 0.9118, 0.6363, 0.5331], ["B", 0.4656, 0.5577, 0.8979], ["O", 0.9586, 0.3596, 0.6649], ["O", 0.8307, 0.3145, 0.2211], ["B", 0.3219, 0.4486, 0.4674], ["B", 0.9695, 0.9454, 0.8036], ["O", 0.016, 0.8022, 0.0847], ["O", 0.8239, 0.9791, 0.6185], ["O", 0.7045, 0.3569, 0.6493], ["O", 0.641, 0.2083, 0.0615], ["B", 0.0324, 0.7935, 0.4906], ["B", 0.7797, 0.8134, 0.125], ["O", 0.9754, 0.0783, 0.445], ["O", 0.8575, 0.1715, 0.3354], ["O", 0.0158, 0.9866, 0.1547], ["O", 0.1959, 0.2662, 0.3425], ["O", 0.1312, 0.3244, 0.7455], ["Al", 0.3909, 0.3802, 0.6577], ["O", 0.8189, 0.6765, 0.4917], ["O", 0.2334, 0.6811, 0.2873], ["B", 0.1981, 0.2585, 0.6788], ["B", 0.2859, 0.2728, 0.2783], ["O", 0.3715, 0.0015, 0.1886], ["B", 0.7934, 0.6218, 0.2084], ["O", 0.526, 0.5413, 0.4795], ["O", 0.657, 0.2832, 0.8095], ["Al", 0.2978, 0.8886, 0.9732], ["B", 0.8892, 0.3317, 0.9018], ["O", 0.02, 0.9466, 0.9015], ["O", 0.47, 0.3973, 0.1384], ["O", 0.4476, 0.5029, 0.9889], ["O", 0.8008, 0.1325, 0.1569], ["B", 0.9605, 0.896, 0.1263], ["O", 0.701, 0.6911, 0.8113], ["B", 0.3871, 0.4337, 0.2071], ["O", 0.5116, 0.1054, 0.9462], ["O", 0.6251, 0.4667, 0.0624], ["O", 0.3777, 0.5967, 0.847], ["B", 0.1211, 0.0061, 0.1275], ["O", 0.7097, 0.8827, 0.5053], ["B", 0.4809, 0.997, 0.9181], ["O", 0.9887, 0.8904, 0.4705], ["O", 0.35, 0.8334, 0.087], ["B", 0.0207, 0.3501, 0.7511], ["O", 0.7496, 0.1298, 0.7248], ["O", 0.7973, 0.5985, 0.3139], ["B", 0.4287, 0.6014, 0.4827], ["B", 0.2531, 0.5797, 0.2385], ["O", 0.0528, 0.6173, 0.106], ["O", 0.9794, 0.7362, 0.5742], ["O", 0.3033, 0.044, 0.5674], ["O", 0.0006, 0.4481, 0.1643], ["O", 0.7299, 0.592, 0.9637], ["B", 0.7261, 0.1361, 0.0833], ["B", 0.1959, 0.0753, 0.5765], ["O", 0.336, 0.5536, 0.4468], ["O", 0.6704, 0.7333, 0.3857], ["B", 0.6408, 0.8337, 0.4341], ["B", 0.1341, 0.7215, 0.3255], ["O", 0.6983, 0.0488, 0.0039], ["O", 0.0509, 0.7465, 0.2592], ["O", 0.1837, 0.0628, 0.1965], ["B", 0.7718, 0.9694, 0.5211], ["B", 0.7827, 0.7616, 0.8018], ["O", 0.8446, 0.2431, 0.8475], ["B", 0.5244, 0.4318, 0.4866], ["B", 0.6035, 0.1256, 0.9941], ["B", 0.7617, 0.6695, 0.3988], ["O", 0.8086, 0.3813, 0.4909], ["O", 0.568, 0.574, 0.8572], ["O", 0.544, 0.883, 0.4151], ["O", 0.3573, 0.5422, 0.2148], ["B", 0.8294, 0.2109, 0.2401], ["O", 0.7856, 0.0382, 0.4404], ["O", 0.0453, 0.3459, 0.4466], ["O", 0.7856, 0.532, 0.1333], ["B", 0.5146, 0.4568, 0.0602], ["B", 0.3371, 0.94, 0.5325], ["O", 0.9563, 0.5431, 0.544], ["B", 0.3614, 0.6058, 0.7371], ["B", 0.0422, 0.7196, 0.1482], ["O", 0.3037, 0.279, 0.6649], ["O", 0.9789, 0.3724, 0.8567], ["O", 0.1144, 0.7374, 0.4359], ["B", 0.6212, 0.3353, 0.7206], ["O", 0.3463, 0.8666, 0.6097], ["B", 0.3836, 0.8889, 0.1768], ["O", 0.4178, 0.3885, 0.5024], ["O", 0.7871, 0.8557, 0.8612], ["O", 0.1935, 0.8375, 0.8896], ["O", 0.997, 0.8653, 0.7228], ["O", 0.3535, 0.7091, 0.7024], ["O", 0.438, 0.841, 0.2581], ["O", 0.4255, 0.7069, 0.5192], ["O", 0.8051, 0.7223, 0.1785], ["B", 0.0297, 0.9933, 0.484], ["Al", 0.875, 0.4035, 0.1323], ["Al", 0.6866, 0.9048, 0.9568], ["O", 0.8475, 0.3688, 0.9998], ["B", 0.446, 0.8769, 0.3646], ["O", 0.3384, 0.3691, 0.278], ["O", 0.1534, 0.1674, 0.6275], ["O", 0.6135, 0.3675, 0.4833], ["O", 0.1261, 0.9986, 0.5339], ["O", 0.328, 0.185, 0.2165], ["O", 0.8506, 0.8978, 0.1373], ["O", 0.5592, 0.9179, 0.904], ["O", 0.3552, 0.9148, 0.4233], ["B", 0.6646, 0.6183, 0.8783], ["B", 0.1185, 0.9089, 0.9324], ["O", 0.3506, 0.5168, 0.6712], ["B", 0.3736, 0.7586, 0.6094], ["B", 0.2939, 0.0822, 0.1999], ["B", 0.8722, 0.0948, 0.4059], ["B", 0.7128, 0.3706, 0.5397], ["B", 0.8262, 0.0479, 0.7089]]}, "run_times": ["r²SCAN and HSE06 on the channel's crystal in our DFT code (4 atoms): 11 s on 16 vCPUs (Intel Xeon).", "melt, quench and vibrations of the glass with PET-MAD, 6 runs (130 atoms): 1,109 to 1,446 s each on 4 vCPUs (Intel Xeon).", "r²SCAN relaxation of the glass in our DFT code, 6 runs (130 atoms): 233 to 2,054 s each on 16 vCPUs (AMD EPYC, Intel Xeon).", "levels of the glass in our DFT code, once with HSE06 and twice with dielectric-dependent PBE0, 6 runs (130 atoms): 219 to 491 s each on 16 vCPUs (AMD EPYC, Intel Xeon).", "melt and quench of the insulator on the channel with PET-MAD, 10 runs (312 atoms): 890 to 2,368 s each on 16 vCPUs (AMD EPYC, Intel Xeon).", "r²SCAN relaxation of the stack in our DFT code, 10 runs (402 atoms): 534 to 1,299 s each on 16 vCPUs (AMD EPYC, Intel Xeon)."]}